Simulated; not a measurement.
{"formula": "SrCuSeF", "space_group": "P4/nmm", "property": "surface energy and band edges", "of": {"face": "(1 0 1)", "termination": "Sr, with CuF at 0.59 Å beneath it as cut"}, "method": {"name": "r²SCAN on a slab, with HSE06 for the band edges that are marked so", "program": "dft", "known_error": "In our tests on ten faces, ionisation energies were on average 0.4 eV off in HSE06 and 0.8 in r²SCAN, and up to 1.1 and 1.7 too low (MgO), and seven faces' affinities 0.3 and 0.4 eV off on average, and up to 0.9 and 1.2; the surface energy is untested."}, "notes": ["The band edges are the crystal's own, and leave out the face's states in the gap.", "The cut breaks 10.2 Sr–Se (3.24 Å), 5.1 Cu–Se (2.51 Å) and 5.1 Sr–F (2.47 Å) bonds per nm², besides 5.1 Cu–Cu (2.86 Å) contacts, for the two new faces together.", "The slab is bare and stoichiometric. A learned potential (PET-OMat) chose its cut and starting positions, from which r²SCAN relaxed it, with its middle held. A reconstruction may have been missed.", "The remaining notes are on the crystal's structure and ground state.", "r²SCAN puts Cu's and Ag's filled d levels too high, so such a compound's gap is typically 0.6 to 1.1 eV too narrow, and can close."], "caution": "Some of these results are doubtful; see the notes after them.", "structure": {"origin_choice": 2, "cell": {"a": 4.05, "c": 8.846}, "sites": [["Sr", "2c", 0.25, 0.25, 0.3392], ["Cu", "2a", 0.75, 0.25, 0], ["Se", "2c", 0.25, 0.25, 0.8318], ["F", "2b", 0.75, 0.25, 0.5]], "relaxed_in": "r²SCAN", "starting_structure": "a calculated one from the Materials Project", "slab": {"atoms": 40, "thickness_A": 18.4, "surface_cell": {"a": 4.05, "b": 9.73, "gamma": 90.0}}}, "values": {"surface_energy_J_per_m2": 0.66, "ionisation_energy_eV": 2.48, "electron_affinity_eV": 0.73, "ionisation_energy_hse06_eV": 3.03, "electron_affinity_hse06_eV": 0.54, "gap_at_face_eV": 1.22, "filled_surface_states_above_valence_top_eV": 0.13, "empty_surface_states_below_conduction_bottom_eV": 0.4, "tensile_surface_stress_averaged_over_directions_N_per_m": 0.0, "outer_atoms_move_out_from_slab_middle_A": {"Sr": -0.21}}, "ground_state": {"method": "r²SCAN", "program": "dft", "energy_above_hull_meV_per_atom": 0, "magnetic_order": "none"}, "notes_on_the_results": {"notes": ["The lowest of the face's empty states lies only 1.12 eV under the vacuum level, and so may reach well outside the face.", "Another cut of this face gives 0.6 J/m²."]}, "run_times": {"this_property": ["The learned potential PET-OMat, first guess at the structure, which DFT may not use (8 atoms): 9 s on 4 vCPUs (Intel Xeon).", "The learned potential PET-OMat, screening and relaxations of candidate slabs, 3 runs (at most 128 atoms): from 35 s (1 face) to 4.7 min (12 faces) on 16 vCPUs (AMD EPYC), summing to 5.9 min.", "r²SCAN relaxation in a fixed cell, 8 runs (8 k-points, cell with vacuum): from 15 s (24 atoms, 6 steps) to 44 s (48 atoms, 6 steps) on 16 vCPUs (AMD EPYC), summing to 3.3 min.", "r²SCAN single point, 11 runs: from 7 s (8 atoms, 90 k-points) to 54 s (32 atoms, 10 k-points, cell with vacuum) on 4 vCPUs (AMD EPYC), summing to 4.8 min.", "r²SCAN single point, 4 runs (cell with vacuum): from 17 s to 22 s (both of those: 40 atoms, 15 k-points) on 16 vCPUs (AMD EPYC), summing to 79 s.", "r²SCAN single point with band energies, 4 runs (cell with vacuum): from 40 s (40 atoms, 15 k-points, bands at 26 k-points) to 56 s (48 atoms, 10 k-points, bands at 21 k-points) on 16 vCPUs (AMD EPYC), summing to 3.0 min.", "r²SCAN single point with band energies, 2 runs (8 atoms, bands at 1 k-point): 6 s (75 k-points) and 7 s (64 k-points) on 4 vCPUs (AMD EPYC).", "HSE06 single point (8 atoms, 64 k-points): 11 s on 16 vCPUs (AMD EPYC).", "HSE06 single point, 4 runs (6 k-points, cell with vacuum): from 28 s (24 atoms) to 75 s (32 atoms) on 16 vCPUs (AMD EPYC), summing to 3.1 min.", "Together these used 4.8 vCPU-hours.", "These runs were for 4 cuts of its faces together."]}}